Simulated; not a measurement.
{"formula": "Y4MgS5", "space_group": "I4/m", "property": "optical response and colour of a metal", "method": {"name": "r²SCAN", "program": "dft", "known_error": "In our tests on 21 metals, its reflectance near 633 nm missed the measured one by 4 percentage points in the median, but by 19 to 28 in copper, TiN and AuAl₂, and in an earlier test by 38 in VN."}, "notes": ["The spectrum is that of independent particles, without local fields or spin–orbit coupling. The free electrons' damping isn't calculated, but taken as 0.1 eV. The transitions between bands are smeared by 0.1 eV, and their lifetimes, which would smooth peaks and dips, are left out.", "A reflectance is a flat surface's at normal incidence, and the colour is that of its mirror reflection in daylight. They and ε are means over polarisations. The film is free-standing and has that mean ε, and the sunlight is AM1.5G. The sphere is far smaller than the wavelength, and a value for a range is a mean over photon energy.", "The lowest plasmon is taken as the first energy at which ε₁ rises through zero with an ε₂ under 2, or under 5 if that zero is sharp. The strongest peak of energy loss can lie far higher."], "values": {"unscreened_plasma_energy_of_free_electrons_eV": 4.26, "least_unscreened_plasma_energy_over_polarisations_eV": 3.64, "polarisation_of_plasmon_and_onset": "along c", "lowest_plasmon_eV": 2.79, "interband_onset_eV": null, "width_of_clear_window_above_plasmon_eV": 1.52, "reflectance_percent": {"450 nm": 28, "550 nm": 61, "633 nm": 70, "650 nm": 72}, "permittivity_at_633_nm": {"ε1": -5.8, "ε2": 3.7}, "interband_ε2": {"0.5 eV": 48, "0.75 eV": 40, "1 eV": 20, "1.25 eV": 9.0, "1.5 eV": 5.6, "2 eV": 3.3, "3 eV": 1.1, "5 eV": 3.3}, "plasmonic_quality_−ε1/ε2_at_633_nm": 1.6, "colour_CIELAB": {"L*": 82, "a*": -3, "b*": 34, "C*": 34}, "sunlight_absorbed_by_an_opaque_piece_percent": 34, "daylight_through_a_10_nm_film_percent": 72, "width_of_hyperbolic_range_eV": 0.0, "absorption_of_a_small_sphere_in_water_um2_per_um3": {"400 to 700 nm": 54, "700 to 1350 nm": 6.5}, "mean_interband_ε2_from_800_to_2500_nm": 23}, "structure": {"cell": {"a": 8.65, "c": 5.488}, "sites": [["Y", "8h", 0.1973, 0.4021, 0], ["Mg", "2a", 0, 0, 0], ["S", "2b", 0, 0, 0.5], ["S", "8h", 0.0956, 0.7153, 0]], "relaxed_in": "r²SCAN", "starting_structure": "a calculated one from the Alexandria database"}, "ground_state": {"method": "r²SCAN", "program": "dft", "energy_above_hull_meV_per_atom": 55, "magnetic_order": "none"}, "notes_on_the_results": {"notes": ["The free electrons' plasma energy is 4.26 eV (3.6 across c and 5.3 along c). The plasmon is given for light polarised along c, where the crystal conducts best. With the transitions between bands, the lowest plasmon lies at 2.79 eV, where that polarisation's ε₁ rises through zero and ε₂, with the free electrons' part, is 0.71. By axis, the lowest plasmons are: 2.92 eV across c and 2.79 eV along c.", "For light polarised along c, the ε₂ of the transitions between bands is already over 1 at 0.3 eV, the lowest energy that is looked at, so no onset is given. But it falls under 1 higher up. Counting only energies below 5 eV, it stays there longest from 2.60 eV, and that stretch ends at 4.32 eV. It stays under 1 from the plasmon up to 4.32 eV, which is a clear window of 1.52 eV.", "At 633 nm, by axis, ε is −6.0 + 4.6i across c and −5.3 + 1.8i along c. Depending on the polarisation, it reflects 66% across c and 79% along c, a contrast of 13 points.", "Between 0.5 and 5 eV, a small sphere of it in water absorbs with its most prominent peak at 2.27 eV, where its cross-section for each volume is 93 μm² per μm³ and ε is −2.7 + 1.6i for the polarisation that absorbs most. The sphere's plasmon needs ε₁ near −3.5 and a small ε₂.", "From 7.84 eV to 8 eV, the highest that is looked at, ε₁ is negative for one polarisation and positive for another, and that is the widest of several such stretches. But to count as hyperbolic it has to be larger in size than ε₂ in both, and no such range is 0.05 eV wide. Within that stretch it comes nearest at 7.99 eV, where ε is −0.37 + 7.5i across c and 0.81 + 7.9i along c."]}, "run_times": {"this_property": ["r²SCAN single point with independent-particle optics (10 atoms, 320 k-points, 80-point k-mesh for the optics, 124 bands, k·p interpolation between the k-points): 59 s on 4 vCPUs (AMD EPYC)."]}}